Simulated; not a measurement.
{"formula": "C12H11ClFeO", "space_group": "P2_1", "property": "Bader charges", "method": {"name": "r²SCAN+rVV10, with Bader's analysis of the density", "program": "our DFT code", "known_error": "In our tests on over 100 crystals, our DFT code's and VASP's mean charges of an element differed by 0.01 e in the median, and by about 0.3 e at most, in perchlorates, where our DFT code's match a calculation with all the electrons."}, "notes": ["Sites are numbered by element in the order of the structure's list, and are given only where an element's atoms differ by 0.05 e or more.", "A Bader charge is not an oxidation state: in a salt it's usually smaller, and in an alloy it also counts how the atoms share the space.", "Our own script averages the atoms' charges, and gives any maximum of the density on a bond between two like atoms of a non-metal or metalloid to those atoms.", "The remaining notes are on the crystal's structure and ground state.", "In a crystal of molecules, the gap in r²SCAN+rVV10 was typically 35 to 45% narrower than by G₀W₀ in our tests."], "structure": {"cell": {"a": 7.292, "b": 9.513, "c": 7.429, "beta": 99.42}, "sites": [["Fe", "2a", 0.2006, 0.0004, 0.1635], ["H", "2a", 0.0484, 0.2133, 0.3554], ["H", "2a", 0.1039, 0.3325, 0.9612], ["H", "2a", 0.1273, 0.7585, 0.3488], ["H", "2a", 0.1529, 0.6132, 0.9546], ["H", "2a", 0.2202, 0.9925, 0.5422], ["H", "2a", 0.1866, 0.1217, 0.8173], ["H", "2a", 0.2417, 0.3863, 0.5853], ["H", "2a", 0.2537, 0.8447, 0.8529], ["H", "2a", 0.3794, 0.2528, 0.1145], ["H", "2a", 0.4506, 0.3644, 0.4945], ["H", "2a", 0.4783, 0.8004, 0.1728], ["C", "2a", 0.0353, 0.104, 0.3158], ["C", "2a", 0.0471, 0.402, 0.8512], ["C", "2a", 0.0714, 0.5511, 0.8488], ["C", "2a", 0.0741, 0.8624, 0.3121], ["C", "2a", 0.1247, 0.9874, 0.4147], ["C", "2a", 0.2786, 0.0726, 0.9283], ["C", "2a", 0.3126, 0.9251, 0.948], ["C", "2a", 0.3406, 0.4386, 0.5119], ["C", "2a", 0.3779, 0.1419, 0.084], ["C", "2a", 0.4179, 0.5666, 0.6191], ["C", "2a", 0.4323, 0.9017, 0.1168], ["C", "2a", 0.4761, 0.0367, 0.2008], ["O", "2a", 0.3917, 0.6863, 0.5608], ["Cl", "2a", 0.2201, 0.4824, 0.2912]], "relaxed_in": "r²SCAN+rVV10", "starting_structure": "a measured one from the Crystallography Open Database"}, "values": {"mean_charges_e": {"Fe": 0.84, "H": 0.1, "C": -0.04, "O": -1.2, "Cl": -0.29}, "charges_of_unlike_sites_e": {"H1": 0.09, "H2": 0.09, "H3": 0.13, "H4": 0.08, "H5": 0.08, "H6": 0.08, "H7": 0.1, "H8": 0.09, "H9": 0.11, "H10": 0.15, "H11": 0.09, "C1": -0.15, "C2": -0.17, "C3": -0.16, "C4": -0.17, "C5": -0.15, "C6": -0.15, "C7": -0.13, "C8": 0.04, "C9": -0.15, "C10": 1.05, "C11": -0.15, "C12": -0.15}, "mean_basin_volumes_Å3": {"Fe": 10.2, "H": 6.4, "C": 10.2, "O": 18.4, "Cl": 30.3}}, "ground_state": {"method": "r²SCAN+rVV10", "program": "our DFT code", "energy_above_hull_meV_per_atom": 239, "magnetic_order": "none"}, "run_times": {"this_property": ["Our DFT code, r²SCAN+rVV10 single point with Bader charges (52 atoms, 90 k-points): 42 s on 16 vCPUs (AMD EPYC)."]}}